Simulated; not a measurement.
{"formula": "LaNi2Rh", "space_group": "R-3m", "property": "magnetic ground state among collinear orders", "method": {"name": "r²SCAN", "program": "dft", "known_error": "On metals of V to Ni other than oxides and halides in our tests, it told rightly whether a magnet has a net moment or is an antiferromagnet in 82 of 96, made strong magnets' net moments 14% too large on average, and gave moments to 13 of 22 that have no magnetic order. Its competing phases and elements may have used any of our builds. Put on one zero, their energies agreed within 0.13 meV per atom in nine of ten, but about one magnetic run in fifty ended in another state."}, "structure": {"cell": {"a": 4.22, "c": 14.165}, "sites": [["La", "3a", 0, 0, 0], ["Ni", "6c", 0, 0, 0.188], ["Rh", "3b", 0, 0, 0.5]], "relaxed_in": "r²SCAN", "starting_structure": "a calculated one from the Alexandria database"}, "values": {"magnetic_order": "none", "kind_of_order_is_decided_in_this_method": true, "net_moment_μB_per_formula_unit": 0.0}, "ground_state": {"method": "r²SCAN", "program": "dft", "energy_above_hull_meV_per_atom": 89}, "notes_on_the_results": {"notes": ["No lower state came from starting with parallel or opposed spins."]}}